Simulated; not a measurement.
{"formula": "Sr2Sb2O2Se3", "space_group": "C2/m", "property": "infrared spectrum", "method": {"name": "r²SCAN, from the harmonic vibrations at Γ and the Born charges", "program": "dft", "known_error": "In our tests of r²SCAN on 200 measured infrared and Raman lines of 41 crystals, half of the frequencies were within 1.6% and nine in ten within 7%, soft ones worst, but no intensity was compared with a measurement."}, "notes": ["By symmetry, the optical modes are 8Ag + 4Bg, seen in Raman spectra alone; and 4Au + 8Bu, seen in infrared spectra alone.", "Only a few kinds of bond are examined in naming a mode's motion, so it may also stretch others.", "The lines are at their harmonic, transverse frequencies, and a negative one is imaginary. Stability away from Γ wasn't calculated. Intensities are areas, averaged over directions and for a mole of the formula as it's written. A relative one has the largest as 100, and is null where symmetry forbids the line. Brackets give the direction of the field that is absorbed. Only the main shares of the kinetic energy are given.", "The values leave out spin–orbit coupling.", "The remaining notes are on the crystal's structure and ground state.", "A measured crystal that otherwise matches it is reported with a distortion to a lower symmetry, which the calculated one lacks."], "caution": "Some of these results are doubtful; see the notes after them.", "structure": {"cell": {"a": 13.393, "b": 4.036, "c": 9.559, "beta": 123.41}, "sites": [["Sr", "4i", 0.1022, 0, 0.3938], ["Sb", "4i", 0.3082, 0, 0.8553], ["O", "4i", 0.3137, 0, 0.6547], ["Se", "2a", 0, 0, 0], ["Se", "4i", 0.3686, 0, 0.2966]], "relaxed_in": "r²SCAN", "starting_structure": "a measured one from the Crystallography Open Database"}, "values": {"infrared_active_lines": 12, "strongest_line_cm-1": null, "as_calculated_for_the_unstable_structure": {"strongest_line_cm-1": null, "its_intensity_km_per_mol": null, "total_intensity_km_per_mol": 5921, "highest_polar_longitudinal_frequency_cm-1": 634, "lines": [{"frequency_cm-1": -20, "symmetry": "Au (∥ b)", "relative_intensity": 100, "raman_active": false, "kinetic_energy": "Se 50%, Sb 50%", "motion": "stretches Sb–Se"}, {"frequency_cm-1": 59, "symmetry": "Bu (⊥ b)", "relative_intensity": 15, "raman_active": false, "kinetic_energy": "Se 75%, Sr 21%"}, {"frequency_cm-1": 61, "symmetry": "Bg", "relative_intensity": null, "raman_active": true, "kinetic_energy": "Sb 74%", "motion": "shifts SbO groups"}, {"frequency_cm-1": 81, "symmetry": "Ag", "relative_intensity": null, "raman_active": true, "kinetic_energy": "Se 61%, Sb 24%"}, {"frequency_cm-1": 82, "symmetry": "Ag", "relative_intensity": null, "raman_active": true, "kinetic_energy": "Se 44%, Sb 30%, Sr 25%"}, {"frequency_cm-1": 91, "symmetry": "Au (∥ b)", "relative_intensity": 3, "raman_active": false, "kinetic_energy": "Sr 68%, Se 15%"}, {"frequency_cm-1": 95, "symmetry": "Bg", "relative_intensity": null, "raman_active": true, "kinetic_energy": "Se 85%", "motion": "stretches Sb–Se"}, {"frequency_cm-1": 107, "symmetry": "Bu (⊥ b)", "relative_intensity": 10, "raman_active": false, "kinetic_energy": "Se 52%, Sr 42%"}, {"frequency_cm-1": 109, "symmetry": "Bg", "relative_intensity": null, "raman_active": true, "kinetic_energy": "Sr 85%"}, {"frequency_cm-1": 111, "symmetry": "Ag", "relative_intensity": null, "raman_active": true, "kinetic_energy": "Sb 57%, Sr 24%", "motion": "shifts SbO groups"}, {"frequency_cm-1": 120, "symmetry": "Bu (⊥ b)", "relative_intensity": 7, "raman_active": false, "kinetic_energy": "Se 70%, Sr 19%"}, {"frequency_cm-1": 126, "symmetry": "Bu (⊥ b)", "relative_intensity": 30, "raman_active": false, "kinetic_energy": "Sb 54%, Se 27%, Sr 18%", "motion": "stretches Sb–Se"}, {"frequency_cm-1": 128, "symmetry": "Ag", "relative_intensity": null, "raman_active": true, "kinetic_energy": "Sr 63%, Se 31%"}, {"frequency_cm-1": 134, "symmetry": "Au (∥ b)", "relative_intensity": 0, "raman_active": false, "kinetic_energy": "Se 99%", "motion": "stretches Sb–Se"}, {"frequency_cm-1": 153, "symmetry": "Bu (⊥ b)", "relative_intensity": 1, "raman_active": false, "kinetic_energy": "Se 95%", "motion": "stretches Sb–Se"}, {"frequency_cm-1": 160, "symmetry": "Ag", "relative_intensity": null, "raman_active": true, "kinetic_energy": "Sr 59%, Sb 28%"}, {"frequency_cm-1": 172, "symmetry": "Bu (⊥ b)", "relative_intensity": 5, "raman_active": false, "kinetic_energy": "Sb 47%, Sr 43%"}, {"frequency_cm-1": 184, "symmetry": "Ag", "relative_intensity": null, "raman_active": true, "kinetic_energy": "Sb 42%, Se 39%, Sr 19%", "motion": "stretches Sb–Se"}, {"frequency_cm-1": 311, "symmetry": "Ag", "relative_intensity": null, "raman_active": true, "kinetic_energy": "O 95%", "motion": "turns SbO groups"}, {"frequency_cm-1": 314, "symmetry": "Bu (⊥ b)", "relative_intensity": 25, "raman_active": false, "kinetic_energy": "O 91%", "motion": "turns SbO groups"}, {"frequency_cm-1": 317, "symmetry": "Au (∥ b)", "relative_intensity": 36, "raman_active": false, "kinetic_energy": "O 93%", "motion": "turns SbO groups"}, {"frequency_cm-1": 333, "symmetry": "Bg", "relative_intensity": null, "raman_active": true, "kinetic_energy": "O 96%", "motion": "turns SbO groups"}, {"frequency_cm-1": 581, "symmetry": "Bu (⊥ b)", "relative_intensity": 61, "raman_active": false, "kinetic_energy": "O 91%", "motion": "stretches Sb–O"}, {"frequency_cm-1": 622, "symmetry": "Ag", "relative_intensity": null, "raman_active": true, "kinetic_energy": "O 91%", "motion": "stretches Sb–O"}]}}, "ground_state": {"method": "r²SCAN", "program": "dft", "energy_above_hull_meV_per_atom": 0, "magnetic_order": "none"}, "notes_on_the_results": {"notes": ["The mode at 20i cm⁻¹ would give the strongest line if its frequency were real. No line or strength counts as a value, since the structure is unstable.", "The Born charges, as means over directions and each element's atoms, are 2.93 for Sr, 4.79 for Sb, −2.43 for O and −3.53 for Se. A line's dipole needn't follow from the mean Born charges, since their principal values run from 2.17 to 7.58 for Sb, from −3.12 to −1.85 for O and from −5.49 to −1.20 for Se.", "An imaginary frequency means that in r²SCAN the crystal would distort along that vibration. Moving the atoms along the vibration at 20i cm⁻¹ would lower the space group to C2.", "The remaining notes are on the crystal's structure and ground state.", "The crystal's relaxation began in space group P2_1/c with 18 atoms in the primitive cell, and ended within 0.03 Å of the higher symmetry of space group C2/m.", "Without spin–orbit coupling, a narrow gap in r²SCAN of a compound of Sb, Te, Hg or Tl can be too wide as well as too narrow."]}, "run_times": {"this_property": ["r²SCAN DFPT Γ-point phonons, permittivity and Born charges with their ground state (9 atoms, 108 k-points, 375-point k-mesh for the density and further k-points of its own for the field's response): 1.9 min on 16 vCPUs (AMD EPYC).", "r²SCAN DFPT Γ-point phonons with their ground state (9 atoms, 432 k-points): 68 s on 16 vCPUs (AMD EPYC).", "Together these used 48 vCPU-minutes."]}}